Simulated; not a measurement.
{"formula": "NaPbCu2Cl6", "space_group": "P1", "property": "magnetic ordering temperature, exchange couplings and magnons", "method": {"name": "r²SCAN linear response, with a classical Monte Carlo", "program": "The DFT code and UppASD 6.0.2"}, "notes": ["These values belong to the calculated collinear order, which may well not be the real one, and another order would have others.", "The spins are turned slightly, with all the electrons free to relax, and the energy is mapped on E = −Σ J e·e over pairs of unit vectors, so a positive J favours parallel spins.", "The response leaves out the U with which the crystal was relaxed.", "The Curie–Weiss temperature is much rougher than an ordering temperature, and can have the wrong sign where couplings compete.", "A coupling's neighbours are the number of such pairs that an atom of its first site has, on average.", "An element's sites are numbered as they come in the structure.", "The values leave out spin–orbit coupling.", "The remaining notes are on the crystal's structure and ground state.", "r²SCAN+U+rVV10 can choose the wrong magnetic order, or give one to a crystal that really has none."], "caution": "Some of these results are doubtful; see the notes after them.", "values": {"curie_temperature_K": 134, "mean_field_temperature_K": 239, "curie_weiss_temperature_K": 238, "model_keeps_the_order": true, "magnon_bandwidth_meV": 526, "spin_wave_stiffness_meV_Å2": 553, "exchange_stiffness_pJ_per_m": 0.99, "mean_spins_with_what_they_induce_μB": {"Cu2": 0.51, "Cu1": 0.49}, "chief_couplings": [{"pair": "Cu2–Cu1", "distance_Å": 4.72, "neighbours": 1, "J_meV": 18.4}, {"pair": "Cu2–Cu1", "distance_Å": 4.77, "neighbours": 1, "J_meV": 28.3}, {"pair": "Cu2–Cu1", "distance_Å": 4.77, "neighbours": 1, "J_meV": 5.8}, {"pair": "Cu2–Cu1", "distance_Å": 4.83, "neighbours": 1, "J_meV": 7.1}, {"pair": "Cu2–Cu1", "distance_Å": 4.89, "neighbours": 1, "J_meV": 5.1}, {"pair": "Cu2–Cu1", "distance_Å": 4.96, "neighbours": 1, "J_meV": 3.4}, {"pair": "Cu2–Cu2", "distance_Å": 6.79, "neighbours": 2, "J_meV": -1.0}, {"pair": "Cu2–Cu2", "distance_Å": 6.79, "neighbours": 2, "J_meV": -0.6}, {"pair": "Cu2–Cu2", "distance_Å": 6.79, "neighbours": 4, "J_meV": 0.2}, {"pair": "Cu2–Cu2", "distance_Å": 9.49, "neighbours": 2, "J_meV": -2.1}]}, "structure": {"cell": {"a": 6.798, "b": 6.637, "c": 6.8, "alpha": 60.68, "beta": 62.94, "gamma": 60.62}, "sites": [["Na", "1a", 0, 0, 0], ["Pb", "1a", 0.4991, 0.5051, 0.4997], ["Cu", "1a", 0.1983, 0.2151, 0.3762], ["Cu", "1a", 0.713, 0.7199, 0.8672], ["Cl", "1a", 0.0585, 0.8885, 0.6138], ["Cl", "1a", 0.3299, 0.5448, 0.1576], ["Cl", "1a", 0.4487, 0.0375, 0.6369], ["Cl", "1a", 0.5704, 0.9436, 0.1128], ["Cl", "1a", 0.8515, 0.4666, 0.6576], ["Cl", "1a", 0.9372, 0.3666, 0.1404]], "relaxed_in": "r²SCAN+U+rVV10 (U = 3 eV on Cu)", "starting_structure": "a calculated one from the Alexandria database"}, "ground_state": {"method": "r²SCAN+U+rVV10", "program": "dft", "energy_above_hull_meV_per_atom": 41, "magnetic_order": "ferromagnetic", "kind_of_order_is_decided_in_this_method": false}, "notes_on_the_results": {"notes": ["An oxide or a halide without a gap is often a false metal, whose couplings can be far from the real crystal's.", "In this calculation it is a metal.", "All of one atom's couplings add up to: Cu2 +60.4, Cu1 +63.0 meV. The model fades them out between 12 and 24 Å, and each sum is of the faded ones, though the chief couplings are given whole.", "In the model this order is stable against every small turn, so no spiral, canting or other order lies lower.", "Moments this small change their size as they turn, which the model leaves out, so the temperatures may be wrong by a factor of two or more.", "The magnons are from linear spin-wave theory without anisotropy. Their stiffness is the geometric mean of three principal values that run from 370 to 950 meV Å². The higher magnons would be broadened by the electrons' spin flips. The model holds these small moments at a fixed size, so its magnons may be far off.", "The response is on a k-mesh of 480 points, with a smearing of 0.1 eV.", "A metal's distant couplings converge slowly. In our test on 142 metals of up to 16 atoms, by the force theorem, a k-mesh 1.5 times as fine, with the couplings faded out by 36 Å, changed the mean-field temperature by a median 1%. It changed those stiffnesses and magnon speeds that we would give as values by a median 3%, and one in ten by over 14%, and it reversed the order's stability against small turns in 9 of the metals.", "The remaining notes are on the crystal's structure and ground state.", "The crystal's relaxation moved far from the starting structure.", "The magnetic order is undecided, since the lowest states are too close to rank with confidence.", "The crystal comes out as a metal with its U, which suits insulators: a U favours moments, and an order of charges or orbitals that would open a gap can be missed."]}, "run_times": {"this_property": ["r²SCAN single point (10 atoms, 4×4×4 k-mesh, spin-polarised, light settings): 96 s on 4 vCPUs (Intel Xeon).", "r²SCAN single point with exchange couplings (10 atoms, 480 k-points, spin-polarised): 9.9 min on 16 vCPUs (Intel Xeon).", "UppASD, classical Heisenberg Monte Carlo temperature scan with the model's ground state and spin waves (2 spins and 497 couplings per cell, supercells of some thousands of spins): 3.7 min on 2 vCPUs (AMD EPYC).", "Together these used 2.9 vCPU-hours."]}}